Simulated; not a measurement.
{"formula": "Ba3AlSi2", "space_group": "P2_1/c", "property": "orbital make-up of the electronic states", "method": {"name": "r²SCAN, with Löwdin's projections of the states", "program": "our DFT code", "known_error": "In our tests on 61 crystals, our DFT code and VASP agreed within 0.05 eV on a centre and 1 point on a share nine times in ten, but another choice of orbitals often changes a share by 10 to 60% of itself, and typically moves a centre by 0.1 eV, or by 0.3 for an early metal's d and 0.7 for a metal's p."}, "notes": ["Our DFT code projects the states on free atoms' orbitals, made orthogonal by Löwdin's method, and our own script averages over energy, so counts and shares are approximate.", "A shell's centre is the mean energy of the middle 80% of its filled states, over all its element's atoms, and its marks are the means around their 10% and 90% points. Its count includes its share of the bonds, so a formally empty shell has one too.", "Energies are from the valence-band top, and states are counted down to −17 eV. A shell may have gaps between its marks, so its centre is a mean and needn't be a level. Weight in a distant band can pull a mark far out, and the centre too.", "The shares of the highest filled and the lowest empty state are means over any states that are degenerate with them. Those within 0.3 eV can differ, since a flatter band nearby can outweigh that state.", "The rest of the states lies in shells that aren't named, such as most elements' outer s, or in no orbital, as between the atoms. Most metals' empty p shells aren't projected on, so their neighbours' counts and shares take in part of that weight.", "The empty d shell of Ba is projected on for the shares, and not for the counts.", "The d shell of Ba is wide enough to take in part of the neighbours' states, so its weight in the filled states can be too high.", "These states are calculated without spin–orbit coupling, which would split Ba 5p."], "caution": "The crystal's structure or ground state is in some doubt; see the notes after the results.", "structure": {"cell": {"a": 8.921, "b": 9.969, "c": 10.446, "beta": 112.39}, "sites": [["Ba", "4e", 0.2052, 0.1916, 0.3253], ["Ba", "4e", 0.2372, 0.5373, 0.1531], ["Ba", "4e", 0.269, 0.5941, 0.5461], ["Al", "4e", 0.4188, 0.6117, 0.9134], ["Si", "4e", 0.1224, 0.6333, 0.8133], ["Si", "4e", 0.4322, 0.2127, 0.1462]], "relaxed_in": "r²SCAN", "starting_structure": "a calculated one from the Alexandria database"}, "values": {"filled_shells": {"Ba 5p": {"electrons_per_atom": 6.0, "centre_eV": -13.93, "lower_mark_eV": -14.4, "upper_mark_eV": -13.5}, "Al 3p": {"electrons_per_atom": 2.4, "centre_eV": -2.84, "lower_mark_eV": -7.9, "upper_mark_eV": -0.7}, "Si 3p": {"electrons_per_atom": 4.0, "centre_eV": -1.18, "lower_mark_eV": -3.3, "upper_mark_eV": -0.3}}, "shares_within_0.3_eV_of_the_valence_band_top_percent": {"Si 3p": 59, "Ba 5d": 28, "Al 3p": 6, "the rest": 7}, "shares_within_0.3_eV_of_the_conduction_band_bottom_percent": {"Ba 5d": 51, "Al 3p": 24, "Si 3p": 16, "the rest": 9}, "shares_of_the_highest_filled_state_percent": {"Si 3p": 64, "Ba 5d": 22, "Al 3p": 5, "the rest": 9}, "shares_of_the_lowest_empty_state_percent": {"Ba 5d": 44, "Al 3p": 31, "Si 3p": 14, "the rest": 11}}, "ground_state": {"method": "r²SCAN", "program": "our DFT code", "energy_above_hull_meV_per_atom": 87, "magnetic_order": "none"}, "notes_on_the_results": {"notes": ["The highest energy at which Ba 5p holds most of the states is −13.44 eV, and the next band begins 5.40 eV above that.", "The remaining notes are on the crystal's structure and ground state.", "In r²SCAN, a gap as narrow as this crystal's is often half the real one, or less."]}, "run_times": {"this_property": ["Our DFT code, r²SCAN single point with density of states, 2 runs (24 atoms, 36 k-points, 252-point k-mesh for the density of states): 2.0 to 2.8 min each on 16 vCPUs (Intel Xeon).", "Of these, the runs added for the analysis of the shells (methods run: r²SCAN) used 45 vCPU-minutes.", "Of these, the runs added for the analysis of the band edges (methods run: r²SCAN) used 33 vCPU-minutes.", "A calculation may also rest on runs that weren't added for it."]}}